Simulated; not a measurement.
{"formula": "PdAu2", "space_group": "I4/mmm", "property": "optical response and colour of a metal", "method": {"name": "r²SCAN", "program": "dft", "known_error": "In our tests on 21 metals, its reflectance near 633 nm missed the measured one by 4 percentage points in the median, but by 19 to 28 in copper, TiN and AuAl₂, and in an earlier test by 38 in VN."}, "notes": ["The spectrum is that of independent particles, without local fields or spin–orbit coupling. The free electrons' damping isn't calculated, but taken as 0.1 eV. The transitions between bands are smeared by 0.1 eV, and their lifetimes, which would smooth peaks and dips, are left out.", "A reflectance is a flat surface's at normal incidence, and the colour is that of its mirror reflection in daylight. They and ε are means over polarisations. The film is free-standing and has that mean ε, and the sunlight is AM1.5G. The sphere is far smaller than the wavelength, and a value for a range is a mean over photon energy.", "r²SCAN puts the filled d bands of Au too high, so any transitions from them begin too low, in a true metal by some tenths of an eV.", "The lowest plasmon is taken as the first energy at which ε₁ rises through zero with an ε₂ under 2, or under 5 if that zero is sharp. The strongest peak of energy loss can lie far higher. Over 8 eV ε₁ often grazes zero, so the plasmon can be many eV wide, and another zero could have counted. Its energy hasn't been tested against measurement."], "values": {"unscreened_plasma_energy_of_free_electrons_eV": 7.0, "polarisation_of_plasmon_and_onset": "none, as they are those of the mean ε", "lowest_plasmon_eV": 23.56, "interband_onset_eV": null, "reflectance_percent": {"450 nm": 54, "550 nm": 58, "633 nm": 62, "650 nm": 63}, "permittivity_at_633_nm": {"ε1": -7.9, "ε2": 15}, "interband_ε2": {"0.5 eV": 14, "0.75 eV": 12, "1 eV": 21, "1.25 eV": 23, "1.5 eV": 21, "2 eV": 14, "3 eV": 9.6, "5 eV": 5.0}, "plasmonic_quality_−ε1/ε2_at_633_nm": 0.52, "colour_CIELAB": {"L*": 81, "a*": 1, "b*": 4, "C*": 4}, "sunlight_absorbed_by_an_opaque_piece_percent": 33, "daylight_through_a_10_nm_film_percent": 29, "width_of_hyperbolic_range_eV": 0.0, "absorption_of_a_small_sphere_in_water_um2_per_um3": {"400 to 700 nm": 21, "700 to 1350 nm": 5.1}, "mean_interband_ε2_from_800_to_2500_nm": 18}, "structure": {"cell": {"a": 2.908, "c": 11.79}, "sites": [["Pd", "2a", 0, 0, 0], ["Au", "4e", 0, 0, 0.3372]], "relaxed_in": "r²SCAN", "starting_structure": "a calculated one from the Open Quantum Materials Database"}, "ground_state": {"method": "r²SCAN", "program": "dft", "energy_above_hull_meV_per_atom": 18, "magnetic_order": "none"}, "notes_on_the_results": {"notes": ["The mean ε₁ first rises through zero at 5.67 eV, but with an ε₂ of 4.4 that is too damped to count as a plasmon. With such a loss a zero counts only if its width is under a fifth of its energy, and this one's width is more than that energy. The lowest zero that is sharp, or has little loss, is the plasmon at 23.56 eV.", "Up to 8 eV, the mean ε₂ of the transitions between bands has a local peak of 23 at 1.3 eV. It is already over 1 at 0.3 eV, the lowest energy that is looked at, so no onset is given. A clear window, in which it stays under 1 just above the plasmon, is looked for only where the plasmon lies under 5 eV.", "The absorption of a small sphere of it in water has no strong, clear peak between 0.5 and 5 eV, but rises to 80 μm² per μm³ by 5 eV. The sphere's plasmon needs ε₁ near −3.5 and a small ε₂.", "From 5.49 eV to 5.71 eV, ε₁ is negative for one polarisation and positive for another, and that is the widest of several such stretches. But to count as hyperbolic it has to be larger in size than ε₂ in both, and no such range is 0.05 eV wide. Within that stretch it comes nearest at 5.62 eV, where ε is −0.14 + 4.6i across c and 0.13 + 4.3i along c.", "The remaining notes are on the crystal's structure and ground state.", "Another structure of this formula, one from Alexandria in space group C2/m, lies 11 meV per atom below the crystal."]}, "run_times": {"this_property": ["r²SCAN single point with independent-particle optics (3 atoms, 1,125 k-points, 51 bands, k·p interpolation between the k-points): 60 s on 4 vCPUs (Intel Xeon)."]}}